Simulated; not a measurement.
{"formula": "Ba2GeP2", "space_group": "P2_1/c", "property": "orbital make-up of the electronic states", "method": {"name": "r²SCAN+rVV10, with Löwdin's projections of the states", "program": "our DFT code", "known_error": "In our tests on 61 crystals, our DFT code and VASP agreed within 0.05 eV on a centre and 1 point on a share nine times in ten, but another choice of orbitals often changes a share by 10 to 60% of itself, and typically moves a centre by 0.1 eV, or by 0.3 for an early metal's d and 0.7 for a metal's p."}, "notes": ["Our DFT code projects the states on free atoms' orbitals, made orthogonal by Löwdin's method, and our own script averages over energy, so counts and shares are approximate.", "A shell's centre is the mean energy of the middle 80% of its filled states, over all its element's atoms, and its marks are the means around their 10% and 90% points. Its count includes its share of the bonds, so a formally empty shell has one too.", "Energies are from the valence-band top, and states are counted down to −17 eV. A shell may have gaps between its marks, so its centre is a mean and needn't be a level. Weight in a distant band can pull a mark far out, and the centre too.", "The shares of the highest filled and the lowest empty state are means over any states that are degenerate with them. Those within 0.3 eV can differ, since a flatter band nearby can outweigh that state.", "The rest of the states lies in shells that aren't named, such as most elements' outer s, or in no orbital, as between the atoms. Most metals' empty p shells aren't projected on, so their neighbours' counts and shares take in part of that weight.", "The empty d shell of Ba is projected on for the shares, and not for the counts.", "The d shell of Ba is wide enough to take in part of the neighbours' states, so its weight in the filled states can be too high.", "These states are calculated without spin–orbit coupling, which would split Ba 5p."], "caution": "The crystal's structure or ground state is in some doubt; see the notes after the results.", "structure": {"cell": {"a": 8.56, "b": 9.533, "c": 7.495, "beta": 105.97}, "sites": [["Ba", "4e", 0.0075, 0.1428, 0.261], ["Ba", "4e", 0.4805, 0.6628, 0.0994], ["Ge", "4e", 0.357, 0.0296, 0.9738], ["P", "4e", 0.2368, 0.5989, 0.6581], ["P", "4e", 0.2447, 0.096, 0.6727]], "relaxed_in": "r²SCAN+rVV10", "starting_structure": "a calculated one from the Materials Project"}, "values": {"filled_shells": {"Ba 5p": {"electrons_per_atom": 6.0, "centre_eV": -13.25, "lower_mark_eV": -13.7, "upper_mark_eV": -12.4}, "Ge 4s": {"electrons_per_atom": 1.4, "centre_eV": -8.99, "lower_mark_eV": -12.2, "upper_mark_eV": -4.4}, "Ge 4p": {"electrons_per_atom": 2.9, "centre_eV": null, "lower_mark_eV": null, "upper_mark_eV": -0.9}, "P 3p": {"electrons_per_atom": 4.5, "centre_eV": -1.85, "lower_mark_eV": -4.7, "upper_mark_eV": -0.8}}, "shares_within_0.3_eV_of_the_valence_band_top_percent": {"P 3p": 47, "Ba 5d": 27, "Ge 4p": 18, "Ge 4s": 3, "the rest": 5}, "shares_within_0.3_eV_of_the_conduction_band_bottom_percent": {"Ba 5d": 31, "Ge 4p": 31, "P 3p": 26, "Ge 4s": 1, "the rest": 10}, "shares_of_the_highest_filled_state_percent": {"P 3p": 60, "Ba 5d": 20, "Ge 4p": 15, "Ge 4s": 1, "the rest": 4}, "shares_of_the_lowest_empty_state_percent": {"Ba 5d": 42, "Ge 4p": 29, "P 3p": 21, "the rest": 8}}, "ground_state": {"method": "r²SCAN+rVV10", "program": "our DFT code", "energy_above_hull_meV_per_atom": 0, "magnetic_order": "none"}, "notes_on_the_results": {"notes": ["Part of Ge 4p lies far down, among the s bands, which pull its lower mark down to −10.3 eV, and can pull its centre too, which comes out at −3.93 eV, so neither is given as a value.", "The highest energy at which Ba 5p holds most of the states is −12.79 eV, and the next band begins 1.00 eV above that.", "The remaining notes are on the crystal's structure and ground state.", "At its size, the gap in r²SCAN+rVV10 is typically 20 to 40% too narrow, by our tests, and can be under half the real one."]}, "run_times": {"this_property": ["Our DFT code, r²SCAN+rVV10 single point with density of states, 2 runs (20 atoms, 48 k-points, 336-point k-mesh for the density of states): 72 s to 1.7 min each on 16 vCPUs (AMD EPYC).", "Of these, the runs added for the analysis of the shells used 19 vCPU-minutes.", "Of these, the runs added for the analysis of the band edges used 28 vCPU-minutes."]}}